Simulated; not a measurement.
{"formula": "LaCuH4", "space_group": "P2_1/m", "property": "plasma frequency and Fermi velocity", "method": {"name": "r²SCAN", "program": "The DFT code and BoltzTraP2 26.3.1", "known_error": "In our tests on 28 metals, its plasma frequencies missed the measured ones by 13% in the median and were mostly too high, most of all in the magnets Fe and FeSn, at 1.7 and 2.6 times the measured."}, "notes": ["BoltzTraP2 interpolated the bands from 9789 irreducible k-points. The sums over the Fermi surface are at 300 K, without spin–orbit coupling. The plasma frequency is Drude's, unscreened. All electrons are taken to have one mean free path λ, which isn't calculated. Correlations that make electrons heavier are left out."], "caution": "Some of these results are doubtful; see the notes after them.", "values": {"plasma_frequency_eV": 1.07, "rms_fermi_velocity_1e5_m_per_s": 3.25, "resistivity_times_mean_free_path_1e-16_ohm_m2": 148, "lowest_plasma_frequency_eV": 0.72, "highest_plasma_frequency_eV": 1.29, "resistivity_times_mean_free_path_along_best_axis_1e-16_ohm_m2": 108, "resistivity_times_mean_free_path_along_worst_axis_1e-16_ohm_m2": 269}, "structure": {"cell": {"a": 3.987, "b": 4.978, "c": 6.337, "beta": 107.2}, "sites": [["La", "2e", 0.3599, 0.25, 0.7317], ["Cu", "2e", 0.1466, 0.25, 0.1856], ["H", "2a", 0, 0, 0], ["H", "2e", 0.5605, 0.25, 0.1683], ["H", "4f", 0.1906, 0.0043, 0.3828]], "relaxed_in": "r²SCAN", "starting_structure": "a calculated one from the Alexandria database"}, "ground_state": {"method": "r²SCAN", "program": "dft", "energy_above_hull_meV_per_atom": 11, "magnetic_order": "none"}, "notes_on_the_results": {"notes": ["The plasma frequency is 1.29 eV at 5° from the normal to the ab plane, 1.12 along b and 0.72 at 5° from a, with a root mean square of 1.07. On their own k-mesh, these sums have 0.042 states per eV and atom at the Fermi level.", "The resistivity times λ is 108 × 10⁻¹⁶ Ω m² at 6° from the normal to the ab plane, 136 along b and 269 at 6° from a, with a harmonic mean of 148.", "In this method it has few carriers, whose number rests on a slight overlap of the bands, so these figures are only rough."]}, "run_times": {"this_property": ["r²SCAN single point with band energies, 14 runs (12 atoms, 360 k-points): from 8 s (bands at 320 k-points) to 51 s (bands at 1,958 k-points) on 16 vCPUs (Intel Xeon), summing to 4.8 min.", "BoltzTraP2, band interpolation and Boltzmann transport, 3 runs (12 atoms, 3 bands): from 2 s (176 irreducible k-points) to 6 s (1,239 irreducible k-points) on 4 vCPUs (Intel Xeon), summing to 11 s.", "BoltzTraP2, band interpolation and Boltzmann transport, 2 runs (12 atoms, 3 bands): 37 s (3,585 irreducible k-points) and 4.0 min (9,789 irreducible k-points) on 32 vCPUs (AMD EPYC).", "Together these used 3.8 vCPU-hours."]}}